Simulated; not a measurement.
{"formula": "Sr2CaUS6", "space_group": "P2_1/c", "property": "electric field gradients and quadrupole couplings", "method": {"name": "r²SCAN+rVV10", "program": "dft", "known_error": "In our tests on 74 crystals, 83 quadrupole couplings of various elements lay typically 10% from the measured ones, and within 25% four times in five, though small ones can be far off."}, "notes": ["The gradients are for atoms at rest. Vzz is the tensor's principal value of largest size. A coupling is the size of eQVzz/h, for the isotope's tabulated quadrupole moment Q (Stone, IAEA, INDC(NDS)-0833, 2021). A site's number counts its element's sites in the structure's order. The gradients are calculated with harder PAW data than usual, which can change the gradients at elements other than U by about a tenth.", "Spin–orbit coupling is left out, which can move the gradients at and beside U. In our tests it moved some heavy elements' by next to nothing, and Bi's in Bi₂Se₃ by over half.", "The remaining notes are on the crystal's structure and ground state.", "The gap in r²SCAN+rVV10 is typically 20 to 30% too narrow, by our tests.", "With spin–orbit coupling a gap in r²SCAN+rVV10 is usually too narrow, so it needn't be nearer the real one than the gap without."], "caution": "Some of these results are doubtful; see the notes after them.", "values": {"sites": {"Sr": {"Vzz_1e21_V_per_m2": -3.63, "asymmetry": 0.63, "isotope": "87Sr", "quadrupole_coupling_size_MHz": 26.8, "highest_NQR_line_MHz": 4.32}, "Ca": {"Vzz_1e21_V_per_m2": 0.63, "asymmetry": 0.67, "isotope": "43Ca", "quadrupole_coupling_size_MHz": 0.62, "highest_NQR_line_MHz": 0.127}, "U": {"Vzz_1e21_V_per_m2": 6.34, "asymmetry": 0.73, "Vzz_axis": "at 46° to its shortest bond (to S)"}, "S1": {"Vzz_1e21_V_per_m2": -1.23, "asymmetry": 0.99, "isotope": "33S", "quadrupole_coupling_size_MHz": 2.07, "highest_NQR_line_MHz": 1.19}, "S2": {"Vzz_1e21_V_per_m2": -2.07, "asymmetry": 0.38, "isotope": "33S", "quadrupole_coupling_size_MHz": 3.48, "highest_NQR_line_MHz": 1.78}, "S3": {"Vzz_1e21_V_per_m2": 0.89, "asymmetry": 0.77, "isotope": "33S", "quadrupole_coupling_size_MHz": 1.49, "highest_NQR_line_MHz": 0.817}}}, "structure": {"cell": {"a": 6.852, "b": 7.432, "c": 12.067, "beta": 123.97}, "sites": [["Sr", "4e", 0.2181, 0.0846, 0.7475], ["Ca", "2a", 0, 0, 0], ["U", "2d", 0.5, 0, 0.5], ["S", "4e", 0.1416, 0.181, 0.4439], ["S", "4e", 0.2646, 0.7061, 0.4368], ["S", "4e", 0.3786, 0.0384, 0.2605]], "relaxed_in": "r²SCAN+rVV10", "starting_structure": "a calculated one from the Alexandria database"}, "ground_state": {"method": "r²SCAN+rVV10", "program": "dft", "energy_above_hull_meV_per_atom": 34, "magnetic_order": "none"}, "notes_on_the_results": {"notes": ["Where the asymmetry is near 1, Vzz's sign and axis say little."]}, "run_times": {"this_property": ["r²SCAN+rVV10 single point with electric field gradients (20 atoms, 72 k-points, 800 eV cutoff): 84 s on 16 vCPUs (Intel Xeon)."]}}